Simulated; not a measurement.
{"formula": "Pd6AuSn2", "space_group": "C2/m", "property": "optical response and colour of a metal", "method": {"name": "r²SCAN", "program": "dft", "known_error": "In our tests on 21 metals, its reflectance near 633 nm missed the measured one by 4 percentage points in the median, but by 19 to 28 in copper, TiN and AuAl₂, and in an earlier test by 38 in VN."}, "notes": ["The spectrum is that of independent particles, without local fields or spin–orbit coupling. The free electrons' damping isn't calculated, but taken as 0.1 eV. The transitions between bands are smeared by 0.1 eV, and their lifetimes, which would smooth peaks and dips, are left out.", "A reflectance is a flat surface's at normal incidence, and the colour is that of its mirror reflection in daylight. They and ε are means over polarisations. The film is free-standing and has that mean ε, and the sunlight is AM1.5G. The sphere is far smaller than the wavelength, and a value for a range is a mean over photon energy.", "The lowest plasmon is taken as the first energy at which ε₁ rises through zero with an ε₂ under 2, or under 5 if that zero is sharp."], "structure": {"cell": {"a": 7.615, "b": 4.635, "c": 8.349, "beta": 94.33}, "sites": [["Pd", "4i", 0.0011, 0, 0.3292], ["Pd", "4i", 0.3305, 0, 0.5529], ["Pd", "4i", 0.3331, 0, 0.8922], ["Au", "2a", 0, 0, 0], ["Sn", "4i", 0.3383, 0, 0.2365]], "relaxed_in": "r²SCAN", "starting_structure": "a calculated one from the Alexandria database"}, "values": {"unscreened_plasma_energy_of_free_electrons_eV": 6.04, "least_unscreened_plasma_energy_over_polarisations_eV": 4.67, "polarisation_of_plasmon_and_onset": "in the direction in which the crystal conducts best", "lowest_plasmon_eV": null, "interband_onset_eV": null, "reflectance_percent": {"450 nm": 45, "550 nm": 56, "633 nm": 63, "650 nm": 64}, "permittivity_at_633_nm": {"ε1": -8.1, "ε2": 12}, "interband_ε2": {"0.5 eV": 63, "0.75 eV": 48, "1 eV": 24, "1.25 eV": 15, "1.5 eV": 13, "2 eV": 11, "3 eV": 8.1, "5 eV": 6.3}, "plasmonic_quality_−ε1/ε2_at_633_nm": 0.7, "colour_CIELAB": {"L*": 80, "a*": 2, "b*": 11, "C*": 11}, "sunlight_absorbed_by_an_opaque_piece_percent": 33, "daylight_through_a_10_nm_film_percent": 38, "width_of_hyperbolic_range_eV": 0.0, "absorption_of_a_small_sphere_in_water_um2_per_um3": {"400 to 700 nm": 27, "700 to 1350 nm": 4.9}, "mean_interband_ε2_from_800_to_2500_nm": 30}, "ground_state": {"method": "r²SCAN", "program": "dft", "energy_above_hull_meV_per_atom": 58, "magnetic_order": "none"}, "notes_on_the_results": {"notes": ["The free electrons' plasma energy is 6.04 eV (6.9 along b, 6.3 at 8° from a and 4.7 nearly perpendicular to the ab plane). The plasmon is given for light polarised in the direction in which the crystal conducts best. That polarisation's ε₁ first rises through zero at 3.31 eV, but with an ε₂ of 7.7 that is too damped to count as a plasmon. That polarisation has no plasmon up to 24 eV.", "For light polarised in the direction in which the crystal conducts best, the ε₂ of the transitions between bands is already over 1 at 0.3 eV, the lowest energy that is looked at, so no onset is given.", "At 633 nm, depending on the polarisation, the reflectance runs from 62 to 64%, a contrast of 2 points.", "The absorption of a small sphere of it in water has no strong, clear peak between 0.5 and 5 eV, but rises to 61 μm² per μm³ by 5 eV. The sphere's plasmon needs ε₁ near −3.5 and a small ε₂.", "From 3.32 eV to 4.31 eV, ε₁ is negative for one polarisation and positive for another, and that is the widest of several such stretches. But to count as hyperbolic it has to be larger in size than ε₂ in both, and no such range is 0.05 eV wide. Within that stretch it comes nearest at 4.04 eV, where ε is −0.43 + 7.5i at 25° from c and 0.41 + 7.0i along b."]}, "run_times": {"this_property": ["r²SCAN single point with independent-particle optics (9 atoms, 432 k-points, 108-point k-mesh for the optics, 155 bands, k·p interpolation between the k-points): 3.9 min on 4 vCPUs (Intel Xeon)."]}}